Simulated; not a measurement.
{"property": "migration barrier, by several methods", "host": "La2O3", "host_structure": "hexagonal", "defect": "interstitial C", "charge": -2, "unpaired_electrons": 0, "definition": "The highest point of the lowest path that was found on which the guest can travel without end in at least one direction, counted from the defect's lowest form (a form is a relaxed local minimum), at a fixed charge and spin. As for diffusion in equilibrium, the path needn't pass through that form, though a guest that starts there has to get out of it first. The guest may take a host atom's site while that atom stays beside it (within 3.3 Å for the lowest form, unless the path has a lower one, and about 4.7 Å on the way, or 0.3 Å more in the larger cell). It leaves out the energy to form the defect, and any trapping at others. That path is r²SCAN's, for travel within the (0 0 1) plane. A rough first look in r²SCAN tried the charges +4, +2, 0 and −2. This one was taken as the lowest of those over part of the gap. It needn't be the stable one at a given Fermi level.", "in_every_method": "The structures are r²SCAN's, in fixed supercells on the host's r²SCAN lattice, and the other methods' values are at those. A method shares the doubts of those that it builds on. There is no zero-point, thermal or spin–orbit term, and the two functionals have no added dispersion term. The values are for supercells with no spin polarisation, and a state with opposite moments on two parts of the defect can be lower. A charged cell has a uniform background, and no correction, which would nearly cancel in a barrier.", "check_against_measurements": "The only measured barriers of interstitials in oxides were of H, Li and He in TiO₂, SnO₂ and In₂O₃. The methods agreed far better with each other than with those. The search can miss a lower form or path, which no later method would mend, and a measured barrier can include trapping or be along a harder direction.", "methods": [{"method": "r²SCAN", "program": "dft", "how": "Plane-wave PAW DFT, on the host's r²SCAN lattice, with the supercell fixed and all atoms free. Forms were relaxed from many starts and joined by climbing-image elastic bands, in r²SCAN at 420 eV, in 90 sites with one mean-value k-point. The search then went on from its low forms and hops in 240 sites with the Γ point. In all it took 132 relaxations and 107 bands in r²SCAN. r²SCAN's barrier is from single points on the deciding structures, at 520 eV with one mean-value k-point. Those runs were made earlier, and aren't among the times below.", "known_error": "It missed 5 measured barriers in oxides by 0.42 eV on average (at worst 1.16 too low).", "barrier_eV": 1.96}, {"method": "HSE06", "program": "dft", "how": "r²SCAN's value, plus the change from r²SCAN to HSE06 in self-consistent single points, in 90 sites at 520 eV with one mean-value k-point.", "known_error": "It missed 5 measured barriers in oxides by 0.44 eV on average (at worst 1.17 too low).", "barrier_eV": 2.02}, {"method": "RPA+ on r²SCAN's orbitals", "program": "dft", "how": "r²SCAN's value, plus the change from r²SCAN to exact exchange with random-phase correlation and a local short-range correction, evaluated once on r²SCAN's orbitals. That is for the whole cell of 90 sites at 500 eV, without the cores' correlation, at the one k-point (½, ½, 0).", "known_error": "It missed 5 measured barriers in oxides by 0.47 eV on average (at worst 1.16 too low). Another k-point moved its change by up to 0.24 eV in a test with a small gap, and by 0.03 or less in four others.", "barrier_eV": 1.61, "each_run_with_its_scf": ["34.3 minutes on 32 vCPUs, with 27 GiB", "32.9 minutes on 32 vCPUs, with 27 GiB"]}, {"method": "RPA+ on HSE06's orbitals", "program": "dft", "how": "HSE06's value, plus the change from HSE06 to exact exchange with random-phase correlation and a local short-range correction, evaluated once on HSE06's orbitals. That is for the whole cell of 90 sites at 500 eV, without the cores' correlation, at the one k-point (½, ½, 0).", "known_error": "It missed 5 measured barriers in oxides by 0.47 eV on average (at worst 1.16 too low). Other k-points moved its change by up to 0.05 eV in five hops in Si and Ge.", "barrier_eV": 1.67, "each_run_with_its_scf": ["50.4 minutes on 32 vCPUs, with 42 GiB", "37.4 minutes on 32 vCPUs, with 42 GiB"]}, {"method": "CCSD(T) embedded in RPA+", "program": "dft", "how": "The value in RPA+ on HSE06's orbitals, plus the change when coupled cluster with singles, doubles and perturbative triples replaces it for 94 electrons on and around 1 C, 4 O and 7 La, in the same cell and at the same k-point. It keeps about 8 to 11 virtual natural orbitals for each occupied one, with an MP2 correction for more. The rest of the crystal stays in RPA+.", "known_error": "It missed 5 measured barriers in oxides by 0.46 eV on average (at worst 1.13 too low). A larger region or more virtual orbitals moved it by up to 0.03 eV in five simple closed-shell hops.", "barrier_eV": 1.77, "each_run_with_its_scf_and_rpa": ["171.6 minutes on 60 vCPUs, with 75 GiB", "212.8 minutes on 60 vCPUs, with 76 GiB"]}], "warnings_in_those_runs": {"correlation_precision": "With these settings, the correlated method runs partly below double precision."}, "structures": {"about": "r²SCAN's places in the smaller cell, in Å, of the atoms near the change, at the minimum and then at the saddle, where like atoms are paired by nearness. The saddle needn't lie beside the minimum, so the arrows needn't show a single hop, and an atom's periodic image may be nearer to the guest than the place that is shown. A star marks CCSD(T)'s region.", "unit_cell_ang": [[3.936, 0.0, 0.0], [-1.968, 3.408, 0.0], [0.0, 0.0, 6.124]], "supercell_ang": [[-5.904, 10.225, 0.0], [-5.904, -10.225, 0.0], [0.0, 6.817, 12.248]], "atoms": ["C* 0.00 0.00 0.00 → -1.81 0.87 -0.83", "O* -2.05 -1.18 -1.81 → -1.98 -1.31 -2.90", "O* 0.00 0.00 1.42 → 0.16 -0.07 1.23", "La* -1.96 -3.42 -2.41 → -1.99 -3.54 -2.47", "O* 0.00 2.37 -1.81 → -0.01 2.09 -1.56", "O* -3.97 -0.01 0.04 → -3.77 -0.08 -0.11", "La* 0.00 0.00 -2.31 → -0.07 -0.04 -2.58", "La* -3.94 0.01 -2.41 → -3.84 0.07 -2.47", "La* -2.03 -1.17 0.69 → -1.90 -1.09 0.92", "La* 0.00 2.34 0.69 → -0.10 2.23 0.80", "La* 2.03 -1.17 0.69 → 2.10 -1.18 0.81", "La* -1.97 -1.14 -5.38 → -1.99 -1.16 -5.38", "O -3.95 -2.28 -3.94 → -4.22 -2.50 -3.99", "O 0.00 -2.33 -3.91 → 0.35 -2.45 -4.01", "La -1.98 3.41 -2.41 → -1.97 3.28 -2.29", "La -3.93 2.27 0.72 → -3.82 2.21 0.62", "O -1.98 3.44 0.03 → -1.97 3.58 0.19", "O -3.94 2.28 -1.75 → -4.07 2.36 -1.85", "O -1.99 -3.44 0.03 → -1.95 -3.25 -0.08", "O -2.02 1.17 -3.91 → -1.96 1.40 -4.04", "O 2.05 -1.18 -1.81 → 1.83 -1.07 -1.59", "O -2.31 1.33 2.33 → -2.20 1.26 2.37"]}, "run_times": ["r²SCAN single point, in the DFT code, 2 runs (91 atoms): 16 to 18 s each on 16 vCPUs (AMD EPYC).", "HSE06 single point, in the DFT code, 2 runs (91 atoms): 84 to 109 s each on 16 vCPUs (AMD EPYC, Intel Xeon).", "RPA+ single point on r²SCAN's orbitals, in the DFT code, 2 runs (91 atoms): 1,975 to 2,061 s each on 32 vCPUs (AMD EPYC).", "RPA+ single point on HSE06's orbitals, in the DFT code, 2 runs (91 atoms): 2,245 to 3,027 s each on 32 vCPUs (AMD EPYC).", "CCSD(T) within RPA+ single point on HSE06's orbitals, in the DFT code, 2 runs (91 atoms): 10,297 to 12,767 s each on 60 vCPUs (Intel Xeon)."]}